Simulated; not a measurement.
{"formula": "MgSeO4", "space_group": "Pnma", "property": "point defect", "of": {"defect": "Li on Mg's site"}, "method": {"name": "HSE06 supercell at one k-point, with the atoms held where r²SCAN left them after a search in PBEsol, and corrected for its size", "program": "VASP 6.6.1, with our DFT code for the band gap and the permittivities, and pydefect 0.10.1 for the correction", "known_error": "Only two deep acceptors' levels were checked, which were 0.06 and 0.13 eV deeper than measured; it binds localised holes less deeply than our study in r²SCAN, by up to 2 eV in the widest gaps."}, "notes": ["Charges from +3 to −1 were calculated, in a supercell of 96 atoms whose images lie 11.3 Å apart. There, at one mean-value k-point, away from Γ, VASP relaxed 15 defect structures with PBEsol, and then, with r²SCAN, the best at each charge that the defect held. A relaxation stops, often at its first step in the second functional, once it is predicted to gain under 4 meV more in the first or 8 meV in the second, and that gain is counted. One that runs out of steps may have up to 50 meV left. The size correction (after Kumagai and Oba) uses a static permittivity of 7.2 to 8.5 by axis.", "This Li has no valence electron left to give once the defect's charge is −1, so at +1 the further holes are on the host's atoms. Only the nearest neighbours are listed, so longer bonds may be left out.", "The remaining notes are on the crystal's structure and ground state.", "The gap in r²SCAN is typically 20 to 30% too narrow, by our tests."], "caution": "Some of these results are doubtful; see the notes after them.", "values": {"host_band_gap_eV": 5.63, "stable_charges": [1, 0, -1], "transition_levels": [{"charges": "+1/0", "above_valence_band_eV": 0.88, "below_conduction_band_eV": 4.75}, {"charges": "0/-1", "above_valence_band_eV": 0.93, "below_conduction_band_eV": 4.69}]}, "structure": {"cell": {"a": 9.035, "b": 6.712, "c": 4.918}, "sites": [["Mg", "4a", 0, 0, 0], ["Se", "4c", 0.1808, 0.25, 0.4756], ["O", "4c", 0.1219, 0.25, 0.7941], ["O", "4c", 0.3644, 0.25, 0.4444], ["O", "8d", 0.1247, 0.0467, 0.3281]], "relaxed_in": "r²SCAN", "starting_structure": "a calculated one from the Materials Project"}, "ground_state": {"method": "r²SCAN", "program": "our DFT code", "energy_above_hull_meV_per_atom": 0, "magnetic_order": "none"}, "notes_on_the_results": {"notes": ["VASP then ran HSE06 on three of the defect's structures and on the perfect cell, with the atoms held. Those are the states that were stable in r²SCAN or might become so, and the hybrid hasn't tested any other charge. The valence-band top is the perfect cell's highest level, moved by r²SCAN's step from its k-point to the true top, and the gap of 5.6 eV is HSE06's by our DFT code.", "As the Fermi level rises through the gap, the defect's charge goes from +1 to 0, then −1. (+1/0) lies 0.88 eV above the valence-band top and 4.75 eV below the conduction-band bottom. (0/−1) lies 0.93 eV above the valence-band top and 4.69 eV below the conduction-band bottom.", "Counting from the valence-band top, the study from r²SCAN's energies, in the same gap, has (+1/0) unsettled at 0.05 eV; (0/−1) at 1.76 eV. That study's energy at a charge of 0 isn't plain r²SCAN's, whose self-interaction tends to spread a carrier. The trapped hole's energy is taken from its orbital, as calculated in the same structure without that carrier.", "At a charge of −1, it has 6 O at 1.97 to 2.36 Å, where Mg had 6 O at 1.99 to 2.25 Å. At a charge of 0, with one unpaired electron and 75% of the atoms' spin on one O, it has 6 O at 1.92 to 2.34 Å, where Mg had 6 O at 1.99 to 2.25 Å. At a charge of +1, it has 4 O at 1.85 to 2.14 Å, where Mg had 6 O at 1.99 to 2.25 Å (of which 2 O are now 2.53 to 2.82 Å away), and lies 0.6 Å off the site, and one O atom has moved 1.2 Å off its site, and two O have formed a bond of 1.43 Å.", "At a charge of 0, HSE06 leaves a force of 0.8 eV/Å, net of any in the perfect cell, on an atom, so that state might gain up to some tenths of an eV by relaxing. With self-interaction taken out, the study in r²SCAN traps a hole 1.76 eV from the valence-band top, at a charge of 0. Methods can differ by half an eV or more on such a carrier, even on one structure.", "The charge 0 is stable by only 0.03 eV, which is within this method's error, so it may not be stable at all. In the study in r²SCAN, the last hole at a charge of +1 is bound hardly more deeply, if at all, than one that traps itself in the perfect crystal, which gains 0.91 eV with its self-interaction avoided. So it may belong or pass to the host, and that charge may not be stable. HSE06 often makes so wide a gap too narrow, by a few tenths of an eV or, in the widest, by over 2 eV, so levels may lie further from one edge or both than is given, and one just inside the true gap may be missed.", "Another form of this crystal is 2 meV per atom lower, so this one may be unstable to a distortion that this supercell can't hold."]}, "run_times": {"this_property": ["Our DFT code, r²SCAN single point (24 atoms, 36 k-points): 13 s on 4 vCPUs (AMD EPYC).", "Our DFT code, HSE06 single point with band energies (24 atoms, 16 k-points, bands at 2 k-points): 80 s on 16 vCPUs (AMD EPYC).", "Our DFT code, r²SCAN single point with band energies (24 atoms, 90 k-points, bands at 4 k-points): 21 s on 4 vCPUs (AMD EPYC).", "Our DFT code, r²SCAN DFPT Γ-point phonons, permittivity and Born charges with their ground state (24 atoms, 36 k-points, further k-points of its own for the field's response): 57 s on 16 vCPUs (AMD EPYC).", "pydefect, finite-size charge corrections, 26 runs: 2 to 4 s each on 4 vCPUs, summing to 83 s.", "Its runs, timed or not, include those on the perfect crystal, and the semilocal search for the defect's structures."]}}